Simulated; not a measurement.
{"formula": "LiIrTeO6", "space_group": "P-31c", "property": "orbital make-up of the electronic states", "method": {"name": "r²SCAN, with Löwdin's projections of the states", "program": "our DFT code", "known_error": "In our tests on 61 crystals, our DFT code and VASP agreed within 0.05 eV on a centre and 1 point on a share nine times in ten, but another choice of orbitals often changes a share by 10 to 60% of itself, and typically moves a centre by 0.1 eV, or by 0.3 for an early metal's d and 0.7 for a metal's p."}, "notes": ["Our DFT code projects the states on free atoms' orbitals, made orthogonal by Löwdin's method, and our own script averages over energy, so counts and shares are approximate.", "A shell's centre is the mean energy of the middle 80% of its filled states, over all its element's atoms, and its marks are the means around their 10% and 90% points. Its count includes its share of the bonds, so a formally empty shell has one too.", "What a shell has below the lowest energy that is counted, as in the 2s bands of N, O and F, is left out, so its count can be short.", "Energies are from the Fermi level, and states are counted down to −12 eV, or −17 for Te 5s. A shell may have gaps between its marks, so its centre is a mean and needn't be a level. Weight in a distant band can pull a mark far out, and the centre too.", "Densities of states are of both spins, and are converged to about 5%, except beside narrow peaks and in dips. Those at the Fermi level are averaged over about 0.1 eV, so beside a steep edge they take in its tail.", "The rest of the states lies in shells that aren't named, such as most elements' outer s, or in no orbital, as between the atoms. Most metals' empty p shells aren't projected on, so their neighbours' counts and shares take in part of that weight.", "These states are calculated without spin–orbit coupling, which would split Ir 5d and Te 5p.", "The remaining notes are on the crystal's structure and ground state.", "Without a U, r²SCAN can turn an insulating oxide or halide with moments into a metal.", "The magnetic orders were compared without spin–orbit coupling, which is strong on Ir, and can change which is lowest.", "r²SCAN can give a metal moments that are too large, or that the real one lacks, and can choose the wrong order."], "caution": "The crystal's structure or ground state is in some doubt; see the notes after the results.", "structure": {"cell": {"a": 5.154, "c": 9.165}, "sites": [["Li", "2b", 0, 0, 0], ["Ir", "2c", "1/3", "2/3", 0.25], ["Te", "2d", "2/3", "1/3", 0.25], ["O", "12i", -0.0006, 0.3581, 0.1363]], "relaxed_in": "r²SCAN", "starting_structure": "a calculated one from the Alexandria database"}, "values": {"filled_shells": {"Ir 5d": {"electrons_per_atom": 6.3, "centre_eV": -4.43, "lower_mark_eV": -7.5, "upper_mark_eV": -0.6}, "Te 5s": {"electrons_per_atom": 0.8, "centre_eV": -10.35, "lower_mark_eV": -11.0, "upper_mark_eV": -3.9}, "Te 5p": {"electrons_per_atom": 1.3, "centre_eV": -6.64, "lower_mark_eV": -7.8, "upper_mark_eV": -3.5}, "O 2p": {"electrons_per_atom": 4.9, "centre_eV": -3.98, "lower_mark_eV": -7.2, "upper_mark_eV": -1.7}}, "states_at_the_fermi_level_per_eV_per_atom": 0.19, "mean_states_per_eV_per_atom_in_ranges_from_the_fermi_level": {"−1.5 to 0 eV": 0.29, "−0.3 to 0 eV": 0.16, "0 to 0.3 eV": 0.35, "0 to 1.5 eV": 0.15}, "shares_at_the_fermi_level_percent": {"Ir 5d": 50, "O 2p": 44, "Te 5s": 2, "Te 5p": 1, "the rest": 2}, "states_at_the_fermi_level_per_eV_per_atom_of_its_element": {"Ir 5d": 0.87, "Te 5s": 0.032, "Te 5p": 0.024, "O 2p": 0.13}}, "ground_state": {"method": "r²SCAN", "program": "our DFT code", "energy_above_hull_meV_per_atom": 55, "magnetic_order": "antiferromagnetic"}, "notes_on_the_results": {"notes": ["Within 1.5 eV of the Fermi level the density of states, per eV and atom and averaged over about 0.1 eV, is highest (0.63) at −0.65 eV. It stays above half of that from −0.93 to −0.48 eV. Within 1.5 eV of the Fermi level it is lowest (0.000) at the upper end of that range.", "The remaining notes are on the crystal's structure and ground state.", "The Ir ions lie on a symmetry axis and, by a rough count from the net moment, may have their d level partly filled, and no run started from a Jahn–Teller distortion that alternates from ion to ion. So r²SCAN could have missed a gap that needs such a distortion, or an order of the orbitals or charges.", "By the formula's charges, its Ir has four 5d electrons, and in an octahedron spin–orbit coupling usually leaves such an ion with no moment (J = 0). So the real crystal may well have no moments on Ir, and no order of them. In our tests K₂OsBr₆ and Ba₂YIrO₆ kept their moments even with the coupling, though both are really non-magnetic (Warzanowski et al., doi:10.1103/PhysRevB.108.125120, 2023; and Hammerath et al., arXiv:1707.06027, 2017)."]}, "run_times": {"this_property": ["Our DFT code, r²SCAN single point with density of states (18 atoms, 256 k-points, 1,575-point k-mesh for the density of states, spin-polarised): 1.9 min on 16 vCPUs (Intel Xeon)."]}}